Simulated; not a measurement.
{"formula": "Fe2Co7Ni", "space_group": "C2/m", "property": "magnetic ground state among collinear orders", "method": {"name": "r²SCAN", "program": "dft", "known_error": "On metals of V to Ni other than oxides and halides in our tests, it told rightly whether a magnet has a net moment or is an antiferromagnet in 82 of 96, made strong magnets' net moments 14% too large on average, and gave moments to 13 of 22 that have no magnetic order. Its competing phases and elements may have used any of our builds. Put on one zero, their energies agreed within 0.13 meV per atom in nine of ten, but about one magnetic run in fifty ended in another state."}, "notes": ["The moments are spins alone, and a site's is that within a sphere whose radius is about 0.4 of its atom's shortest bond.", "A label such as Co1 counts that element's sites, in the structure's order.", "Moments that are too large can reverse the polarisation's sign, as they do in iron.", "r²SCAN puts the magnetic metals Cr, Fe and Co too low in energy beside many of their compounds, so one that has been made can seem unstable, most of all where that element is among its competing phases.", "In our tests r²SCAN made most magnetic metals' net moments too large, a few by over half. A weak moment can be several times too large, and even a large one may not be real."], "caution": "Some of these results are doubtful; see the notes after them.", "values": {"magnetic_order": "ferromagnetic", "kind_of_order_is_decided_in_this_method": true, "net_moment_μB_per_formula_unit": 19.15, "magnetisation_T": 2.03, "site_moments_μB": {"Fe": 2.92, "Co1": 1.93, "Co2": 1.93, "Co3": 1.97, "Co4": 1.95, "Ni": 0.8}, "spin_polarisation_at_fermi_level_percent": -69, "list_of_orders": [{"order": "parallel spins", "energy_meV_per_magnetic_atom": 0}, {"order": "spins opposed in all of the Co2–Co4 pairs at 2.44 Å, all of the Co2–Co2 pairs at 2.44 Å, none of the Co3–Co4 pairs at 2.47 Å and none of the Co2–Co3 pairs at 2.49 Å", "energy_meV_per_magnetic_atom": 109}, {"order": "spins opposed in none of the Co2–Co4 pairs at 2.44 Å, none of the Co2–Co2 pairs at 2.44 Å, none of the Co3–Co4 pairs at 2.47 Å and all of the Co2–Co3 pairs at 2.49 Å", "energy_meV_per_magnetic_atom": 124}, {"order": "Co opposed to Fe", "energy_meV_per_magnetic_atom": 203}]}, "structure": {"cell": {"a": 13.071, "b": 2.495, "c": 7.012, "beta": 105.77}, "sites": [["Fe", "4i", 0.198, 0, 0.1083], ["Co", "2a", 0, 0, 0], ["Co", "4i", 0.1978, 0, 0.5902], ["Co", "4i", 0.3988, 0, 0.2052], ["Co", "4i", 0.4053, 0, 0.6967], ["Ni", "2c", 0, 0, 0.5]], "relaxed_in": "r²SCAN", "starting_structure": "a calculated one from the Alexandria database"}, "ground_state": {"method": "r²SCAN", "program": "dft", "energy_above_hull_meV_per_atom": 106}, "notes_on_the_results": {"notes": ["By their coarse meshes of k-points, the list's energies can be several meV off.", "The polarisation is averaged over about 0.1 eV, and is negative since it favours the minority spin.", "This is the lowest state found from 45 collinear starts. The list's distances and energies, per Fe or Co or Ni atom, are from rougher runs with fewer k-points, on the structure relaxed from parallel spins. With the two compared states relaxed and with the full k-points, the best other state lies 89 meV per Fe or Co or Ni atom higher. The list leaves out further states, from +136 up."]}}